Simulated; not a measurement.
{"formula": "W2CoNi6", "space_group": "C2/m", "property": "relaxed structure and formation energy", "method": {"name": "r²SCAN", "program": "dft", "known_error": "On magnetic metals in our tests, it missed measured formation enthalpies by 0.08 eV per atom and volumes by 2% on average. Its competing phases and elements may have used any of our builds. Put on one zero, their energies agreed within 0.13 meV per atom in nine of ten, but about one magnetic run in fifty ended in another state."}, "notes": ["A learned potential took the relaxation's first steps, and DFT finished it. No distortion of lower symmetry was looked for, except any that an order of spins or orbitals brings, so the crystal may be unstable against one.", "The values with spin–orbit coupling rest on a further run, with no atom moved and the spins started along c. All the others leave it out.", "The hull is built from a list of measured and predicted phases of these elements, in the same method. Most of those were relaxed by a learned potential and then loosely by DFT, which in a few left the potential's cell as it was.", "In our tests the cohesive energies of 22 transition metals missed by 0.4 eV per atom on average, and a compound carries its elements' errors in proportion.", "The states at the Fermi level are averaged over about 0.1 eV.", "A label such as Ni1 counts that element's sites, in the structure's order.", "The formation energy is relative to bcc W, ferromagnetic fcc Co (lower in r²SCAN than its usual form) and ferromagnetic fcc Ni.", "Our list of phases has no other structure of this formula, so none was compared.", "r²SCAN puts the magnetic metals Cr, Fe and Co too low in energy beside many of their compounds, so one that has been made can seem unstable, most of all where that element is among its competing phases. In our tests, the formation energies of CoSb, Co₂P, Zr₂Co, HfCo₂, FeGe, FeSi and Cr₃Si lay about 0.1 to 0.2 eV per atom above measured ones, but those of Pt's alloys with Cr or Fe (CrPt₃, FePt, FePt₃ and Fe₃Pt) lay about as far below.", "r²SCAN can give a metal moments that are too large, or that the real one lacks, and can choose the wrong order."], "structure": {"cell": {"a": 10.824, "b": 3.551, "c": 5.723, "beta": 109.01}, "sites": [["W", "4i", 0.4397, 0, 0.6785], ["Co", "2a", 0, 0, 0], ["Ni", "4i", 0.1088, 0, 0.669], ["Ni", "4i", 0.223, 0, 0.3331], ["Ni", "4i", 0.3329, 0, 0.0009]], "relaxed_in": "r²SCAN", "before_relaxation": {"source": "a calculated one from the Alexandria database", "space_group": "C2/m", "cell": {"a": 11, "b": 3.569, "c": 5.776, "beta": 109.12}, "sites": [["W", "4i", 0.4405, 0, 0.6805], ["Co", "2a", 0, 0, 0], ["Ni", "4i", 0.1085, 0, 0.6673], ["Ni", "4i", 0.2228, 0, 0.3333], ["Ni", "4i", 0.3327, 0, 0.0008]]}}, "values": {"formation_energy_eV_per_atom": 0.036, "energy_above_hull_meV_per_atom": 97, "cohesive_energy_eV_per_atom": 5.36, "band_gap_eV": 0.0, "states_at_fermi_level_per_eV_per_atom": 0.76, "unenhanced_sommerfeld_coefficient_mJ_per_K2_per_mol_of_atoms": 1.8, "density_g_per_cm3": 12.44, "volume_Å3_per_atom": 11.55, "magnetic_order": "antiferromagnetic", "kind_of_order_is_decided_in_this_method": true, "net_moment_μB_per_formula_unit": 0.0, "formation_energy_with_spin_orbit_eV_per_atom": 0.041, "band_gap_with_spin_orbit_eV": 0.0, "states_at_fermi_level_with_spin_orbit_per_eV_per_atom": 0.77, "dimensions_of_bonding": 3, "is_polar": false, "nearest_neighbours_Å": {"W–Ni": 2.48, "W–Co": 2.49, "Ni–Ni": 2.51}, "neighbours": {"W": "9 Ni at 2.48 to 2.59 Å, 2 Co at 2.49 Å and 1 W at 2.76 Å [cuboctahedron]", "Co": "4 W at 2.49 Å and 8 Ni at 2.54 Å [cuboctahedron]", "Ni1": "7 Ni at 2.51 to 2.60 Å, 1 Co at 2.54 Å and 4 W (2 at 2.56 and 2 at 2.59 Å) [cuboctahedron]", "Ni2": "3 W (2 at 2.49 and 1 at 2.53 Å), 8 Ni (4 at 2.53, 3 at 2.55 and 1 at 2.60 Å) and 1 Co at 2.54 Å [cuboctahedron]", "Ni3": "2 W at 2.48 and 2.55 Å, 8 Ni (4 at 2.52, 2 at 2.53 and 2 at 2.55 Å) and 2 Co at 2.54 Å [cuboctahedron]"}, "shortest_distances_of_other_pairs_Å": {"Co–Co": 3.55}, "lowest_mixture_of_other_formulas": [{"formula": "WNi3", "space_group": "Pmmn", "share_of_atoms": 0.889, "formation_energy_eV_per_atom": -0.068, "structure_is_by_analogy": true}, {"formula": "Co", "share_of_atoms": 0.111}], "energy_above_that_mixture_meV_per_atom": 97}, "run_times": {"relaxation_and_ground_state": ["The learned potential PET-OMat, first guess at the structure, which DFT may not use (9 atoms): 8 s on 4 vCPUs (Intel Xeon).", "r²SCAN single point, 2 runs (9 atoms): 19 s (480 k-points, light settings) and 31 s (100 k-points, spin-polarised) on 4 vCPUs (Intel Xeon).", "r²SCAN single point, 20 runs (spin-polarised): from 7 s (9 atoms, 576 k-points, light settings) to 3.0 min (36 atoms, 140 k-points, light settings) on 16 vCPUs, summing to 17 min.", "r²SCAN relaxation, 3 runs (spin-polarised): from 33 s (9 atoms, 392 k-points, 7 steps) to 2.4 min (36 atoms, 96 k-points, 4 steps) on 16 vCPUs (Intel Xeon), summing to 3.8 min.", "r²SCAN single point with band energies, 2 runs (36 atoms, 256 k-points, bands at 161 k-points, spin-polarised): 2.9 to 3.3 min each on 16 vCPUs (AMD EPYC).", "r²SCAN single point with density of states (36 atoms, 60 k-points, 480-point k-mesh for the density of states, spin-polarised): 4.7 min on 16 vCPUs (Intel Xeon).", "r²SCAN+SOC single point with density of states (36 atoms, 60 k-points, 480-point k-mesh for the density of states): 13 min on 16 vCPUs (Intel Xeon).", "Together these used 12 vCPU-hours."]}}